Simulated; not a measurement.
{"formula": "Zn3BeSe4", "space_group": "I-42m", "property": "point defect", "of": {"defect": "N on Se's site"}, "method": {"name": "HSE06 supercell at one k-point, with the atoms held where r²SCAN left them after a search in PBEsol, and corrected for its size", "program": "VASP 6.6.1, with our DFT code for the band gap and the permittivities, and pydefect 0.10.1 for the correction"}, "notes": ["Charges from +1 to −1 were calculated, in a supercell of 48 atoms whose images lie 10.4 Å apart. There, at one mean-value k-point, away from Γ, VASP relaxed ten defect structures with PBEsol, and then, with r²SCAN, the best at each charge that the defect held. A relaxation stops, often at its first step in the second functional, once it is predicted to gain under 4 meV more in the first or 8 meV in the second, and that gain is counted. One that runs out of steps may have up to 50 meV left. The size correction (after Kumagai and Oba) uses a static permittivity of 9.0 to 9.1 by axis.", "Only the nearest neighbours are listed, so longer bonds may be left out.", "The remaining notes are on the crystal's structure and ground state.", "The gap in r²SCAN is typically 20 to 30% too narrow, by our tests."], "caution": "Some of these results are doubtful; see the notes after them.", "structure": {"cell": {"a": 5.542, "c": 11.049}, "sites": [["Zn", "2a", 0, 0, 0], ["Zn", "4d", 0, 0.5, 0.25], ["Be", "2b", 0, 0, 0.5], ["Se", "8i", 0.2342, 0.2342, 0.3815]], "relaxed_in": "r²SCAN", "starting_structure": "a calculated one from the Alexandria database"}, "values": {"host_band_gap_eV": 2.98, "stable_charges": [1, -1], "further_charges_may_be_stable": true, "transition_levels": [{"charges": "+1/-1", "above_valence_band_eV": 0.2, "below_conduction_band_eV": 2.77}]}, "ground_state": {"method": "r²SCAN", "program": "our DFT code", "energy_above_hull_meV_per_atom": 10, "magnetic_order": "none"}, "notes_on_the_results": {"notes": ["VASP then ran HSE06 on four of the defect's structures and on the perfect cell, with the atoms held. Those are the states that were stable in r²SCAN or might become so, and the hybrid hasn't tested any other charge. The valence-band top is the perfect cell's highest level, moved by r²SCAN's step from its k-point to the true top, and the gap of 3.0 eV is HSE06's by our DFT code.", "As the Fermi level rises through the gap, the defect's charge goes from +1 to −1. (+1/−1) lies 0.20 eV above the valence-band top and 2.77 eV below the conduction-band bottom. It takes more than one electron at once (negative U), and there the charge 0 lies 0.11 eV higher by a hydrogen-like estimate.", "Counting from the valence-band top, the study from r²SCAN's energies, in the same gap, has (+1/0) at 0.01 eV; (0/−1) shallow, about 0.092 eV from the valence-band top by a hydrogen-like model.", "At a charge of −1, it has 1 Be at 1.65 Å and 3 Zn at 1.99 Å, where Se had 1 Be at 2.25 Å and 3 Zn at 2.45 Å. At a charge of +1, it has 1 Be at 1.67 Å, 1 Se at 2.00 Å and 2 Zn at 2.05 Å, where Se had 1 Be at 2.25 Å and 3 Zn at 2.45 Å (of which 1 Zn is now 4.05 Å away), and lies 1.0 Å off the site, and one Se atom has moved 0.8 Å towards the defect's site.", "These further numbers aren't settled. Another state at a charge of 0 isn't counted, since some of the charge is in a band. If it is counted, then by HSE06's own states, at +1, 0 and −1, (+1/0) lies 0.17 eV above the valence-band top, and (0/−1) lies 0.24 eV above the valence-band top. The energy of so spread a hole depends on the cell. At its one k-point, the perfect crystal's highest filled level lies 0.13 eV below the valence-band top, and the hole gains up to 0.13 eV by exchange with itself.", "A charge of 0 came out stable in r²SCAN, and here its energy is only an estimate, so the level that skips it may be false.", "HSE06 often makes so wide a gap too narrow, by a few tenths of an eV or, in the widest, by over 2 eV, so levels may lie further from one edge or both than is given, and one just inside the true gap may be missed."], "on_the_method": {"known_error": "Only two deep acceptors' levels were checked, which were 0.06 and 0.13 eV deeper than measured."}}, "run_times": {"this_property": ["Our DFT code, r²SCAN single point (8 atoms, 75 k-points): 7 s on 4 vCPUs (AMD EPYC).", "Our DFT code, HSE06 single point (8 atoms, 75 k-points): 23 s on 16 vCPUs (AMD EPYC).", "Our DFT code, r²SCAN single point with band energies (8 atoms, 147 k-points, bands at 4 k-points): 8 s on 4 vCPUs (AMD EPYC).", "Our DFT code, r²SCAN DFPT Γ-point phonons, permittivity and Born charges with their ground state (8 atoms, 5×5×5 k-mesh, further k-points of its own for the field's response): 26 s on 16 vCPUs (AMD EPYC).", "pydefect, finite-size charge corrections, 11 runs: 2 to 3 s each on 4 vCPUs (AMD EPYC), summing to 24 s.", "Its runs, timed or not, include those on the perfect crystal, and the semilocal search for the defect's structures."]}}